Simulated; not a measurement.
{"formula": "K2PdCl2F4", "space_group": "I4/mmm", "property": "band gap", "method": {"name": "HSE06, without phonons or spin–orbit coupling, but for the values that name the coupling", "program": "dft", "known_error": "We have no test on such crystals, and in our tests on nine compounds of Pd, Pt or Ir without moments, none an oxide, fluoride or chloride, HSE06 missed the measured gap by 0.3 eV on average, either way."}, "notes": ["If this gap lies between the filled and the empty d levels of Pd, excitations within that shell can absorb light far below it.", "Coordinates of k are in the reciprocal axes of the conventional cell."], "values": {"band_gap_eV": 2.86, "gap_type": "direct", "valence_top_at": "zone-boundary point k = (0, 0, 1)", "conduction_bottom_at": "zone-boundary point k = (0, 0, 1)", "least_direct_gap_eV": 2.86, "band_gap_with_spin_orbit_eV": 2.8}, "structure": {"cell": {"a": 6.454, "c": 8.139}, "sites": [["K", "4d", 0, 0.5, 0.25], ["Pd", "2a", 0, 0, 0], ["Cl", "4e", 0, 0, 0.2824], ["F", "8h", 0.2113, 0.2113, 0]], "relaxed_in": "r²SCAN", "starting_structure": "a calculated one from the Alexandria database"}, "ground_state": {"method": "r²SCAN", "program": "dft", "energy_above_hull_meV_per_atom": 34, "band_gap_eV": 1.69, "magnetic_order": "none"}, "notes_on_the_results": {"notes": ["The gap with spin–orbit coupling is HSE06's, less the 0.06 eV that the coupling takes from the gap in r²SCAN on this structure."]}, "run_times": {"this_property": ["HSE06 single point with band energies (9 atoms, 75 k-points, bands at 4 k-points): 15 s on 16 vCPUs (Intel Xeon).", "r²SCAN+SOC single point with band energies (9 atoms, 75 k-points, with a search for the band edges over many further k-points): 6 s on 16 vCPUs (AMD EPYC).", "Together these used 5.6 vCPU-minutes.", "Of these, the runs added for a study of the band edges with spin–orbit coupling (methods run: r²SCAN+SOC) used 96 vCPU-seconds.", "A calculation may also rest on runs that weren't added for it."]}}